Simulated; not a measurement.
{"formula": "Zr2MoIn", "space_group": "P4/mmm", "property": "Bader charges", "method": {"name": "r²SCAN, with Bader's analysis of the density", "program": "our DFT code", "known_error": "In our tests on over 100 crystals, our DFT code's and VASP's mean charges of an element differed by 0.01 e in the median, and by about 0.3 e at most, in perchlorates, where our DFT code's match a calculation with all the electrons."}, "notes": ["A Bader charge is not an oxidation state: in a salt it's usually smaller, and in an alloy it also counts how the atoms share the space.", "Our own script averages the atoms' charges, and gives any maximum of the density on a bond between two like atoms of a non-metal or metalloid to those atoms.", "Electrons between the atoms, as in an electride, count as an atom's unless the density has a maximum there."], "values": {"mean_charges_e": {"Zr": 1.12, "Mo": -1.25, "In": -0.99}, "mean_basin_volumes_Å3": {"Zr": 16.1, "Mo": 23.6, "In": 26.0}}, "structure": {"cell": {"a": 3.483, "c": 6.745}, "sites": [["Zr", "2g", 0, 0, 0.2253], ["Mo", "1c", 0.5, 0.5, 0], ["In", "1d", 0.5, 0.5, 0.5]], "relaxed_in": "r²SCAN", "starting_structure": "a calculated one, made by putting other elements into a structure from the Materials Project or the Crystallography Open Database and relaxing it with the learned potential PET-OMat"}, "ground_state": {"method": "r²SCAN", "program": "our DFT code", "energy_above_hull_meV_per_atom": 9, "magnetic_order": "none"}, "run_times": {"this_property": ["Our DFT code, r²SCAN single point with Bader charges (4 atoms, 2,560 k-points): 18 s on 4 vCPUs (AMD EPYC)."]}}